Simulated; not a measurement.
{"formula": "Sc2TiAlC", "space_group": "P4/mmm", "property": "relaxed structure and formation energy", "method": {"name": "r²SCAN", "program": "dft", "known_error": "On alloys and other crystals with few anions or none in our tests, it missed measured formation enthalpies by 0.05 eV per atom and volumes by 1.5% on average. Its competing phases and elements may have used any of our builds. Put on one zero, their energies agreed within 0.13 meV per atom in nine of ten, but about one magnetic run in fifty ended in another state."}, "notes": ["A learned potential took the relaxation's first steps, and DFT finished it. No distortion of lower symmetry was looked for, except any that an order of spins or orbitals brings, so the crystal may be unstable against one.", "The hull is built from a list of measured and predicted phases of these elements, in the same method. Most of those were relaxed by a learned potential and then loosely by DFT, which in a few left the potential's cell as it was.", "In our tests the cohesive energies of 22 transition metals missed by 0.4 eV per atom on average, and a compound carries its elements' errors in proportion.", "The states at the Fermi level are averaged over about 0.1 eV.", "Our list of phases has no other structure of this formula, so none was compared."], "structure": {"cell": {"a": 4.461, "c": 4.236}, "sites": [["Sc", "2e", 0, 0.5, 0.5], ["Ti", "1a", 0, 0, 0], ["Al", "1c", 0.5, 0.5, 0], ["C", "1b", 0, 0, 0.5]], "relaxed_in": "r²SCAN", "before_relaxation": {"source": "a calculated one from the Alexandria database", "space_group": "P4/mmm", "cell": {"a": 4.471, "c": 4.251}, "sites": [["Sc", "2e", 0, 0.5, 0.5], ["Ti", "1a", 0, 0, 0], ["Al", "1c", 0.5, 0.5, 0], ["C", "1b", 0, 0, 0.5]]}}, "values": {"formation_energy_eV_per_atom": -0.648, "energy_above_hull_meV_per_atom": 37, "cohesive_energy_eV_per_atom": 5.44, "band_gap_eV": 0.0, "states_at_fermi_level_per_eV_per_atom": 0.45, "unenhanced_sommerfeld_coefficient_mJ_per_K2_per_mol_of_atoms": 1.07, "density_g_per_cm3": 3.48, "volume_Å3_per_atom": 16.86, "magnetic_order": "none", "dimensions_of_bonding": 3, "is_polar": false, "nearest_neighbours_Å": {"Ti–C": 2.12, "Sc–C": 2.23, "Sc–Al": 3.08}, "neighbours": {"Sc": "2 C at 2.23 Å (180° apart), 4 Ti at 3.08 Å, 4 Al at 3.08 Å and 4 Sc at 3.15 Å", "Ti": "2 C at 2.12 Å (180° apart), 8 Sc at 3.08 Å and 4 Al at 3.15 Å", "Al": "8 Sc at 3.08 Å and 4 Ti at 3.15 Å [cuboctahedron]", "C": "2 Ti at 2.12 Å and 4 Sc at 2.23 Å [CTi₂Sc₄ octahedron]"}, "lowest_mixture_of_other_formulas": [{"formula": "Sc3AlC", "space_group": "Pm-3m", "share_of_atoms": 0.667, "formation_energy_eV_per_atom": -0.695, "structure_is_from": "the Materials Project"}, {"formula": "Ti3AlC", "space_group": "Pm-3m", "share_of_atoms": 0.333, "formation_energy_eV_per_atom": -0.665, "structure_is_from": "the Materials Project"}], "energy_above_that_mixture_meV_per_atom": 37}, "notes_on_the_results": {"notes": ["The formation energy is relative to hcp Sc (ferromagnetic in r²SCAN, unlike the real metal; the moments lower that metal by about 40 meV per Sc atom), ω-Ti (lower in r²SCAN than its usual form), fcc Al and graphite.", "No lower state came from starting with parallel or opposed spins. The first, coarse run had moments, which died in the relaxation."]}, "run_times": {"relaxation_and_ground_state": ["The learned potential PET-MAD, first guess at the structure, which DFT may not use (5 atoms): 11 s on 4 vCPUs (AMD EPYC).", "r²SCAN single point, 12 runs: from 5 s (5 atoms, 108 k-points, spin-polarised) to 23 s (10 atoms, 180 k-points, spin-polarised, light settings) on 4 vCPUs, summing to 1.8 min.", "r²SCAN relaxation, 2 runs (5 atoms, 432 k-points, spin-polarised, 4 steps): 17 to 21 s each on 4 vCPUs (Intel Xeon).", "r²SCAN single point with band energies (5 atoms, 588 k-points, bands at 249 k-points): 10 s on 4 vCPUs (AMD EPYC).", "Together these used 11 vCPU-minutes."]}}